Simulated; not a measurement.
{"formula": "Hf4V2Ga3C3", "space_group": "C2/c", "property": "electric field gradients and quadrupole couplings", "method": {"name": "r²SCAN", "program": "dft", "known_error": "In our tests on 74 crystals, 83 quadrupole couplings of various elements lay typically 10% from the measured ones, and within 25% four times in five, though small ones can be far off."}, "notes": ["The gradients are for atoms at rest. Vzz is the tensor's principal value of largest size. A coupling is the size of eQVzz/h, for the isotope's tabulated quadrupole moment Q (Stone, IAEA, INDC(NDS)-0833, 2021). A site's number counts its element's sites in the structure's order.", "Spin–orbit coupling is left out, which can move the gradients at and beside Hf. In our tests it moved some heavy elements' by next to nothing, and Bi's in Bi₂Se₃ by over half."], "caution": "Some of these results are doubtful; see the notes after them.", "values": {"sites": {"Hf1": {"Vzz_1e21_V_per_m2": 5.24, "asymmetry": 0.39, "isotope": "177Hf", "quadrupole_coupling_size_MHz": 427, "highest_NQR_line_MHz": 90.0}, "Hf2": {"Vzz_1e21_V_per_m2": 5.17, "asymmetry": 0.44, "isotope": "177Hf", "quadrupole_coupling_size_MHz": 421, "highest_NQR_line_MHz": 88.4}, "V": {"Vzz_1e21_V_per_m2": 2.19, "asymmetry": 0.54, "isotope": "51V", "quadrupole_coupling_size_MHz": 2.75, "highest_NQR_line_MHz": 0.571}, "Ga1": {"Vzz_1e21_V_per_m2": -13.1, "asymmetry": 0.5, "Vzz_axis": "at 90° to its shortest bond (to Ga)", "isotope": "69Ga", "quadrupole_coupling_size_MHz": 54.4, "highest_NQR_line_MHz": 28.3}, "Ga2": {"Vzz_1e21_V_per_m2": -13.0, "asymmetry": 0.43, "Vzz_axis": "at 90° to its shortest bond (to Ga)", "isotope": "69Ga", "quadrupole_coupling_size_MHz": 53.9, "highest_NQR_line_MHz": 27.8}, "C1": {"Vzz_1e21_V_per_m2": -0.27, "asymmetry": 0.9}, "C2": {"Vzz_1e21_V_per_m2": 0.24, "asymmetry": 0.07}}}, "structure": {"cell": {"a": 9.508, "b": 5.5, "c": 13.682, "beta": 103.38}, "sites": [["Hf", "8f", 0.1157, 0.0798, 0.096], ["Hf", "8f", 0.2159, 0.085, 0.4039], ["V", "8f", 0.0591, 0.4153, 0.9229], ["Ga", "4e", 0, 0.8612, 0.25], ["Ga", "8f", 0.1402, 0.4425, 0.2488], ["C", "4c", 0.25, 0.25, 0], ["C", "8f", 0.0805, 0.2583, 0.5001]], "relaxed_in": "r²SCAN", "starting_structure": "a calculated one from the Open Quantum Materials Database"}, "ground_state": {"method": "r²SCAN", "program": "dft", "energy_above_hull_meV_per_atom": 31, "magnetic_order": "none"}, "notes_on_the_results": {"notes": ["By Löwdin's projections, Ga1's p orbital along the axis of Vzz holds 1.03 electrons, and the two across it 0.68 each on average; Ga2's p orbital along the axis of Vzz holds 1.03 electrons, and the two across it 0.68 each on average. These counts move charge from anions to cations, so they compare only between sites with like neighbours, and to about 0.03 electron. In our tests such counts followed large changes of a gradient, but not always those of about 10%.", "At Hf1, Hf2, V, C1 and C2, a coarser mesh of k-points may change the gradient by up to a quarter, or by 0.04 × 10²¹ V/m² where it is small.", "Where the asymmetry is near 1, Vzz's sign and axis say little."]}, "run_times": {"this_property": ["r²SCAN single point with electric field gradients, 2 runs (24 atoms): 64 s (300 k-points) and 88 s (576 k-points) on 16 vCPUs (Intel Xeon).", "r²SCAN single point (24 atoms, 300 k-points): 76 s on 16 vCPUs (Intel Xeon).", "Together these used 61 vCPU-minutes."]}}